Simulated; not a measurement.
{"formula": "V2MoGe", "space_group": "P4_2/mmc", "property": "relaxed structure and formation energy", "method": {"name": "r²SCAN", "program": "dft", "known_error": "On alloys and other crystals with few anions or none in our tests, it missed measured formation enthalpies by 0.05 eV per atom and volumes by 1.5% on average. Its competing phases and elements may have used any of our builds. Put on one zero, their energies agreed within 0.13 meV per atom in nine of ten, but about one magnetic run in fifty ended in another state."}, "notes": ["A learned potential took the relaxation's first steps, and DFT finished it. No distortion of lower symmetry was looked for, except any that an order of spins or orbitals brings, so the crystal may be unstable against one.", "The hull is built from a list of measured and predicted phases of these elements, in the same method. Most of those were relaxed by a learned potential and then loosely by DFT, which in a few left the potential's cell as it was.", "In our tests the cohesive energies of 22 transition metals missed by 0.4 eV per atom on average, and a compound carries its elements' errors in proportion.", "The states at the Fermi level are averaged over about 0.1 eV.", "The formation energy is relative to bcc V, bcc Mo and diamond Ge.", "Our list of phases has no other structure of this formula, so none was compared."], "values": {"formation_energy_eV_per_atom": -0.35, "energy_above_hull_meV_per_atom": 20, "cohesive_energy_eV_per_atom": 5.06, "band_gap_eV": 0.0, "states_at_fermi_level_per_eV_per_atom": 0.39, "unenhanced_sommerfeld_coefficient_mJ_per_K2_per_mol_of_atoms": 0.91, "density_g_per_cm3": 8.09, "volume_Å3_per_atom": 13.89, "magnetic_order": "none", "dimensions_of_bonding": 3, "is_polar": false, "nearest_neighbours_Å": {"V–V": 2.38, "Mo–Mo": 2.45, "V–Ge": 2.66}, "neighbours": {"V": "6 V (2 at 2.38 and 4 at 2.97 Å), 4 Ge (2 at 2.66 and 2 at 2.72 Å) and 4 Mo at 2.93 Å", "Mo": "2 Mo at 2.45 Å, 4 Ge at 2.68 Å and 8 V at 2.93 Å", "Ge": "8 V (4 at 2.66 and 4 at 2.72 Å) and 4 Mo at 2.68 Å [icosahedron]"}, "lowest_mixture_of_other_formulas": [{"formula": "V3Mo3Ge2", "space_group": "R32", "share_of_atoms": 0.5, "formation_energy_eV_per_atom": -0.36, "structure_is_by_analogy": true}, {"formula": "V5MoGe2", "space_group": "P-4m2", "share_of_atoms": 0.5, "formation_energy_eV_per_atom": -0.379, "structure_is_from": "OQMD"}], "energy_above_that_mixture_meV_per_atom": 20}, "structure": {"cell": {"a": 4.765, "c": 4.893}, "sites": [["V", "4j", 0.2497, 0, 0], ["Mo", "2f", 0.5, 0.5, 0.25], ["Ge", "2c", 0, 0.5, 0]], "relaxed_in": "r²SCAN", "before_relaxation": {"source": "a calculated one from the Open Quantum Materials Database", "space_group": "P4_2/mmc", "cell": {"a": 4.766, "c": 4.938}, "sites": [["V", "4j", 0.249, 0, 0], ["Mo", "2f", 0.5, 0.5, 0.25], ["Ge", "2c", 0, 0.5, 0]]}}, "notes_on_the_results": {"notes": ["No lower state came from starting with parallel or opposed spins."]}, "run_times": {"relaxation_and_ground_state": ["The learned potential PET-OMat, first guess at the structure, which DFT may not use (8 atoms): 8 s on 4 vCPUs (Intel Xeon).", "r²SCAN single point, 10 runs: from 8 s (8 atoms, 288 k-points, light settings) to 36 s (16 atoms, 144 k-points, spin-polarised, light settings) on 4 vCPUs (AMD EPYC), summing to 3.2 min.", "r²SCAN relaxation (8 atoms, 320 k-points, 6 steps): 16 s on 4 vCPUs (AMD EPYC).", "r²SCAN single point with band energies (8 atoms, 392 k-points, bands at 193 k-points): 19 s on 4 vCPUs (AMD EPYC).", "Together these used 16 vCPU-minutes."]}}